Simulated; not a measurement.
{"formula": "GaSb", "space_group": "P4_2/mnm", "property": "orbital make-up of the electronic states", "method": {"name": "r²SCAN+rVV10, with Löwdin's projections of the states", "program": "our DFT code", "known_error": "In our tests on 61 crystals, our DFT code and VASP agreed within 0.05 eV on a centre and 1 point on a share nine times in ten, but another choice of orbitals often changes a share by 10 to 60% of itself, and typically moves a centre by 0.1 eV, or by 0.3 for an early metal's d and 0.7 for a metal's p."}, "notes": ["Our DFT code projects the states on free atoms' orbitals, made orthogonal by Löwdin's method, and our own script averages over energy, so counts and shares are approximate.", "A shell's centre is the mean energy of the middle 80% of its filled states, over all its element's atoms, and its marks are the means around their 10% and 90% points. Its count includes its share of the bonds, so a formally empty shell has one too.", "Energies are from the valence-band top, and states are counted down to −17 eV. A shell may have gaps between its marks, so its centre is a mean and needn't be a level. Weight in a distant band can pull a mark far out, and the centre too.", "The shares of the highest filled and the lowest empty state are means over any states that are degenerate with them. Those within 0.3 eV can differ, since a flatter band nearby can outweigh that state.", "The rest of the states lies in shells that aren't named, such as most elements' outer s, or in no orbital, as between the atoms.", "These states are calculated without spin–orbit coupling, which would split Sb 5p, and could mix or swap the make-up of the band edges.", "The remaining notes are on the crystal's structure and ground state.", "With spin–orbit coupling a gap in r²SCAN+rVV10 is usually too narrow, so it needn't be nearer the real one than the gap without."], "caution": "The crystal's structure or ground state is in some doubt; see the notes after the results.", "structure": {"cell": {"a": 7.459, "c": 4.32}, "sites": [["Ga", "4f", 0.1751, 0.1751, 0], ["Sb", "4g", 0.1829, 0.8171, 0]], "relaxed_in": "r²SCAN+rVV10", "starting_structure": "a calculated one from the Alexandria database"}, "values": {"filled_shells": {"Ga 4s": {"electrons_per_atom": 1.2, "centre_eV": -6.97, "lower_mark_eV": -10.9, "upper_mark_eV": -3.7}, "Ga 4p": {"electrons_per_atom": 2.0, "centre_eV": null, "lower_mark_eV": null, "upper_mark_eV": -1.3}, "Sb 5s": {"electrons_per_atom": 1.4, "centre_eV": -9.65, "lower_mark_eV": -11.2, "upper_mark_eV": -5.3}, "Sb 5p": {"electrons_per_atom": 3.4, "centre_eV": -2.97, "lower_mark_eV": -6.6, "upper_mark_eV": -1.1}}, "shares_within_0.3_eV_of_the_valence_band_top_percent": {"Sb 5p": 77, "Ga 4p": 20, "Sb 5s": 1, "the rest": 1}, "shares_within_0.3_eV_of_the_conduction_band_bottom_percent": {"Ga 4p": 29, "Ga 4s": 28, "Sb 5s": 19, "Sb 5p": 18, "the rest": 6}, "shares_of_the_highest_filled_state_percent": {"Sb 5p": 82, "Ga 4p": 16, "Sb 5s": 1, "the rest": 2}, "shares_of_the_lowest_empty_state_percent": {"Ga 4p": 31, "Ga 4s": 30, "Sb 5s": 21, "Sb 5p": 14, "the rest": 6}}, "ground_state": {"method": "r²SCAN+rVV10", "program": "our DFT code", "energy_above_hull_meV_per_atom": 92, "magnetic_order": "none"}, "notes_on_the_results": {"notes": ["Part of Ga 4p lies far down, among the s bands, which pull its lower mark down to −10.1 eV, and can pull its centre too, which comes out at −3.87 eV, so neither is given as a value.", "The remaining notes are on the crystal's structure and ground state.", "The crystal lies 92 meV per atom above another structure of this formula, one from the Materials Project in space group F-43m.", "In r²SCAN+rVV10, a gap as narrow as this crystal's is often half the real one, or less."]}, "run_times": {"this_property": ["Our DFT code, r²SCAN+rVV10 single point with density of states (8 atoms, 112 k-points, 832-point k-mesh for the density of states): 14 s on 16 vCPUs (AMD EPYC)."]}}